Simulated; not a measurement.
{"formula": "LaTiO2N", "space_group": "P1", "property": "refractive index and optical absorption", "method": {"name": "r²SCAN by independent particles, moved to HSE06's gap, without excitons, local fields, phonons or spin–orbit coupling", "program": "dft", "known_error": "In our tests on 54 crystals with direct gaps over 1.2 eV, it missed the refractive index measured below the gap by 3% on average, while Abbe numbers were about a quarter too high, and absorption near the edge was often only half the measured."}, "notes": ["The onsets share the error of HSE06's gap. In our tests on 150 semiconductors to which it gave 1 to 4 eV, HSE06 missed the measured gap by 0.3 eV on average, and was up to about 1 eV too narrow in ionic ones.", "Coordinates of k are in the reciprocal axes of the conventional cell."], "caution": "Some of these results are doubtful; see the notes after them.", "values": {"refractive_index_at_long_wavelengths": 2.66, "electronic_permittivity": 7.07, "refractive_index_at_589_nm": 3.08, "refractive_index_at_589_nm_by_polarisation": {"nearly perpendicular to the ab plane": 2.86, "at 25° from a": 3.13, "at 26° from b": 3.24}, "birefringence_at_long_wavelengths": 0.16, "birefringence_at_589_nm": 0.376, "abbe_number": null, "onset_of_direct_absorption_at_1_per_μm_eV": 2.07, "onset_above_band_gap_eV": 0.56, "onset_of_direct_absorption_at_10_per_μm_eV": 2.81, "direct_absorption_at_589_nm_per_μm": 3.0, "efficiency_of_an_ideal_solar_cell_0.5_μm_thick_by_direct_absorption_percent": 15.1}, "structure": {"cell": {"a": 5.604, "b": 5.589, "c": 7.862, "alpha": 90.12, "beta": 89.87, "gamma": 91.03}, "sites": [["La", "1a", 0, 0, 0], ["La", "1a", -0.0042, 0.9979, 0.531], ["La", "1a", 0.5045, 0.4951, 0.5276], ["La", "1a", 0.502, 0.4914, 0.0021], ["Ti", "1a", 0.009, 0.5025, 0.763], ["Ti", "1a", 0.491, 0.9845, 0.7668], ["Ti", "1a", 0.5001, 0.9928, 0.2616], ["Ti", "1a", 1.0047, 0.4967, 0.2732], ["O", "1a", 0.2376, 0.753, 0.204], ["O", "1a", 0.2613, 0.2502, 0.24], ["O", "1a", 0.4402, -0.0466, 0.4983], ["O", "1a", 0.5557, 0.0331, 0.0129], ["O", "1a", 0.7338, 0.2478, 0.7105], ["O", "1a", 0.7281, 0.7285, 0.2614], ["O", "1a", 0.7543, 0.2242, 0.3037], ["O", "1a", 0.933, 0.4434, 0.0089], ["N", "1a", 0.2373, 0.2304, 0.7658], ["N", "1a", 0.2558, 0.7347, 0.8066], ["N", "1a", 0.7529, 0.752, 0.7475], ["N", "1a", 1.0477, 0.5256, 0.5004]], "relaxed_in": "r²SCAN", "starting_structure": "a calculated one from the Materials Project"}, "ground_state": {"method": "r²SCAN", "program": "dft", "energy_above_hull_meV_per_atom": 28, "magnetic_order": "none"}, "notes_on_the_results": {"notes": ["Every transition is moved up by 0.82 eV, which makes the least direct gap 1.51 eV, as in HSE06. That is also its band gap.", "The transition across r²SCAN's least direct gap, at the zone-boundary point k = (0, 0, 0.5), is forbidden or nearly so: its Kane energy 2|p|²/m is under 0.01 eV. The first transition at that point whose mean Kane energy is 1 eV or more lies 1.33 eV higher.", "Direct absorption that is under 1 per μm, but can still matter in a thick piece, begins at the least direct gap of 1.51 eV.", "The polarisations' onsets lie close together: their spread, from where one reaches 1 per μm to where all do, is 0.07 eV.", "Up to 9 eV, the mean ε₂, smoothed by 0.1 eV, has a peak of 7.2 at 5.8 eV.", "Light of 589 nm lies above the direct gap, so the index there is the real part of a complex one, which we haven't tested and which can change fast with the wavelength. The mean index rises by 0.1149 from 656 to 486 nm, for an Abbe number of 18.0, which doesn't count, since the crystal absorbs at or near those wavelengths.", "Sunlight (AM1.5G) offers 28.7 mA/cm² above the band gap of 1.51 eV, of which a film 500 nm thick on a mirror, with no reflection at its front, absorbs 13.8. With only the radiative loss of a perfect absorber with that gap, a film's efficiency would be 15.1%. That is as uncertain as the absorption near the edge.", "The shift exceeds the gap that it corrects, so the strength of the absorption near the edge is uncertain. r²SCAN misplaces the f levels of La, so the transitions from or to them are unreliable.", "The remaining notes are on the crystal's structure and ground state.", "The crystal's relaxation moved far from the starting structure.", "The crystal lies 28 meV per atom above another structure of this formula, one from the Materials Project in space group I2_12_12_1.", "At its size, the gap in r²SCAN is typically 20 to 40% too narrow, by our tests, and can be under half the real one."]}, "run_times": {"this_property": ["HSE06 single point with band energies (20 atoms, 64 k-points, bands at 1 k-point): 1.7 min on 16 vCPUs (Intel Xeon).", "r²SCAN single point with independent-particle optics (20 atoms, 150 k-points, 75-point k-mesh for the optics, 204 bands, k·p interpolation between the k-points): 77 s on 16 vCPUs (Intel Xeon).", "r²SCAN single point with independent-particle optics (20 atoms, 150 k-points, 1 k-point for the optics, 94 empty bands): 53 s on 16 vCPUs (Intel Xeon).", "Together these used 62 vCPU-minutes."]}}